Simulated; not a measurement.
{"formula": "LaYAu2Ge2", "space_group": "P3m1", "property": "band gap", "method": {"name": "HSE06, without phonons or spin–orbit coupling, but for the values that name the coupling", "program": "dft", "known_error": "In our tests HSE06 closed several narrow gaps, of up to 0.3 eV, and an optical one of 0.75 eV. A zero can also be false where the real crystal has a lower symmetry."}, "structure": {"cell": {"a": 4.455, "c": 7.815}, "sites": [["La", "1a", 0, 0, 0], ["Y", "1a", 0, 0, 0.4945], ["Au", "1b", "1/3", "2/3", 0.2924], ["Au", "1c", "2/3", "1/3", 0.7404], ["Ge", "1b", "1/3", "2/3", 0.7064], ["Ge", "1c", "2/3", "1/3", 0.2253]], "relaxed_in": "r²SCAN", "starting_structure": "a calculated one from the Open Quantum Materials Database"}, "values": {"band_gap_eV": 0.0, "band_gap_with_spin_orbit_eV": 0.0}, "ground_state": {"method": "r²SCAN", "program": "dft", "energy_above_hull_meV_per_atom": 0, "band_gap_eV": 0.0, "band_gap_with_spin_orbit_eV": 0.0, "magnetic_order": "none"}, "notes_on_the_results": {"notes": ["When HSE06 is made self-consistent with spin–orbit coupling, any gap is still under 0.05 eV."]}, "run_times": {"this_property": ["HSE06 single point with band energies (6 atoms, 144 k-points, bands at 6 k-points): 35 s on 16 vCPUs (AMD EPYC).", "HSE06+SOC single point with band energies (6 atoms, 144 k-points, bands at 1 k-point): 3.0 min on 16 vCPUs (AMD EPYC).", "Together these used 57 vCPU-minutes."]}}